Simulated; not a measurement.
{"formula": "ScZrCoIr", "space_group": "F-43m", "property": "relaxed structure and formation energy", "method": {"name": "r²SCAN", "program": "dft", "known_error": "On magnetic metals in our tests, it missed measured formation enthalpies by 0.08 eV per atom and volumes by 2% on average. Its competing phases and elements may have used any of our builds. Put on one zero, their energies agreed within 0.13 meV per atom in nine of ten, but about one magnetic run in fifty ended in another state."}, "notes": ["A learned potential took the relaxation's first steps, and DFT finished it. No distortion of lower symmetry was looked for, except any that an order of spins or orbitals brings, so the crystal may be unstable against one.", "The values with spin–orbit coupling rest on a further run, with no atom moved and the spins started along c. All the others leave it out.", "The hull is built from a list of measured and predicted phases of these elements, in the same method. Most of those were relaxed by a learned potential and then loosely by DFT, which in a few left the potential's cell as it was.", "In our tests the cohesive energies of 22 transition metals missed by 0.4 eV per atom on average, and a compound carries its elements' errors in proportion.", "The states at the Fermi level are averaged over about 0.1 eV.", "Our list of phases has no other structure of this formula, so none was compared.", "r²SCAN puts the magnetic metals Cr, Fe and Co too low in energy beside many of their compounds, so one that has been made can seem unstable, most of all where that element is among its competing phases. In our tests, the formation energies of CoSb, Co₂P, Zr₂Co, HfCo₂, FeGe, FeSi and Cr₃Si lay about 0.1 to 0.2 eV per atom above measured ones, but those of Pt's alloys with Cr or Fe (CrPt₃, FePt, FePt₃ and Fe₃Pt) lay about as far below.", "r²SCAN can give a metal moments that are too large, or that the real one lacks, and can choose the wrong order."], "values": {"formation_energy_eV_per_atom": -0.746, "energy_above_hull_meV_per_atom": 0, "cohesive_energy_eV_per_atom": 6.14, "band_gap_eV": 0.0, "states_at_fermi_level_per_eV_per_atom": 0.33, "unenhanced_sommerfeld_coefficient_mJ_per_K2_per_mol_of_atoms": 0.77, "density_g_per_cm3": 9.57, "volume_Å3_per_atom": 16.81, "magnetic_order": "ferromagnetic", "kind_of_order_is_decided_in_this_method": true, "net_moment_μB_per_formula_unit": 1.05, "formation_energy_with_spin_orbit_eV_per_atom": -0.744, "band_gap_with_spin_orbit_eV": 0.0, "states_at_fermi_level_with_spin_orbit_per_eV_per_atom": 0.33, "dimensions_of_bonding": 3, "is_polar": false, "nearest_neighbours_Å": {"Sc–Co": 2.79, "Sc–Ir": 2.79, "Zr–Co": 2.79}, "neighbours": {"Sc": "4 Co at 2.79 Å, 4 Ir at 2.79 Å and 6 Zr at 3.23 Å", "Zr": "4 Co at 2.79 Å, 4 Ir at 2.79 Å and 6 Sc at 3.23 Å", "Co": "4 Sc at 2.79 Å, 4 Zr at 2.79 Å and 6 Ir at 3.23 Å", "Ir": "4 Sc at 2.79 Å, 4 Zr at 2.79 Å and 6 Co at 3.23 Å"}, "lowest_mixture_of_other_formulas": [{"formula": "ZrCo", "space_group": "Pm-3m", "share_of_atoms": 0.5, "formation_energy_eV_per_atom": -0.318, "structure_is_from": "the Materials Project"}, {"formula": "ScIr", "space_group": "Pm-3m", "share_of_atoms": 0.5, "formation_energy_eV_per_atom": -1.122, "structure_is_from": "the Materials Project"}], "energy_above_that_mixture_meV_per_atom": -26}, "structure": {"cell": {"a": 6.455}, "sites": [["Sc", "4a", 0, 0, 0], ["Zr", "4b", 0.5, 0.5, 0.5], ["Co", "4c", 0.25, 0.25, 0.25], ["Ir", "4d", 0.75, 0.75, 0.75]], "relaxed_in": "r²SCAN", "before_relaxation": {"source": "a calculated one from the Alexandria database", "space_group": "F-43m", "cell": {"a": 6.467}, "sites": [["Sc", "4a", 0, 0, 0], ["Zr", "4b", 0.5, 0.5, 0.5], ["Co", "4c", 0.25, 0.25, 0.25], ["Ir", "4d", 0.75, 0.75, 0.75]]}}, "notes_on_the_results": {"notes": ["The formation energy is relative to hcp Sc (ferromagnetic in r²SCAN, unlike the real metal; the moments lower that metal by about 40 meV per Sc atom), ω-Zr (lower in r²SCAN than its usual form), ferromagnetic fcc Co (lower in r²SCAN than its usual form) and fcc Ir.", "The relaxed crystal is itself among the listed phases, one from Alexandria."]}, "run_times": {"relaxation_and_ground_state": ["The learned potential PET-OMat, first guess at the structure, which DFT may not use (4 atoms): 7 s on 4 vCPUs (Intel Xeon).", "r²SCAN single point, 7 runs: from 3 s (4 atoms, 5×5×5 k-mesh, spin-polarised) to 26 s (8 atoms, 432 k-points, spin-polarised, light settings) on 4 vCPUs (AMD EPYC), summing to 98 s.", "r²SCAN single point, 2 runs (16 atoms, 216 k-points, spin-polarised, light settings): 17 s each on 16 vCPUs (AMD EPYC).", "r²SCAN relaxation (4 atoms, 8×8×8 k-mesh, spin-polarised, 4 steps): 12 s on 4 vCPUs (AMD EPYC).", "r²SCAN relaxation, 2 runs (spin-polarised, 4 steps): 12 s (4 atoms, 15×15×15 k-mesh) and 22 s (8 atoms, 640 k-points) on 16 vCPUs (AMD EPYC).", "r²SCAN single point with band energies (4 atoms, 15×15×15 k-mesh, bands at 132 k-points, spin-polarised): 19 s on 4 vCPUs (AMD EPYC).", "r²SCAN single point with density of states (4 atoms, 13×13×13 k-mesh, spin-polarised): 21 s on 4 vCPUs (AMD EPYC).", "r²SCAN+SOC single point with density of states (4 atoms, 13×13×13 k-mesh): 30 s on 16 vCPUs (AMD EPYC).", "Together these used 37 vCPU-minutes."]}}